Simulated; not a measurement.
{"formula": "Ca2ZnRhO6", "space_group": "P2_1/c", "property": "Bader charges", "method": {"name": "r²SCAN, with Bader's analysis of the density", "program": "our DFT code", "known_error": "In our tests on over 100 crystals, our DFT code's and VASP's mean charges of an element differed by 0.01 e in the median, and by about 0.3 e at most, in perchlorates, where our DFT code's match a calculation with all the electrons."}, "notes": ["A Bader charge is not an oxidation state: in a salt it's usually smaller, and in an alloy it also counts how the atoms share the space.", "Our own script averages the atoms' charges, and gives any maximum of the density on a bond between two like atoms of a non-metal or metalloid to those atoms.", "The remaining notes are on the crystal's structure and ground state.", "r²SCAN can choose the wrong magnetic order, or give one to a crystal that really has none."], "caution": "The crystal's structure or ground state is in some doubt; see the notes after the results.", "structure": {"cell": {"a": 5.368, "b": 5.578, "c": 9.321, "beta": 125.13}, "sites": [["Ca", "4e", 0.2342, 0.0614, 0.7487], ["Zn", "2a", 0, 0, 0], ["Rh", "2d", 0.5, 0, 0.5], ["O", "4e", 0.1618, 0.1919, 0.4534], ["O", "4e", 0.2613, 0.7124, 0.4489], ["O", "4e", 0.3515, 0.0286, 0.2568]], "relaxed_in": "r²SCAN", "starting_structure": "a calculated one from the Alexandria database"}, "values": {"mean_charges_e": {"Ca": 1.61, "Zn": 1.42, "Rh": 1.96, "O": -1.1}, "mean_basin_volumes_Å3": {"Ca": 11.2, "Zn": 8.3, "Rh": 9.6, "O": 12.3}}, "ground_state": {"method": "r²SCAN", "program": "our DFT code", "energy_above_hull_meV_per_atom": 44, "magnetic_order": "antiferromagnetic"}, "notes_on_the_results": {"notes": ["The remaining notes are on the crystal's structure and ground state.", "Without a U, the gap in r²SCAN of a compound with moments on an open d shell can be several times too narrow.", "The ground state leaves out spin–orbit coupling, which is strong on Rh, and can change or remove the moments, and with them the order and any gap."]}, "run_times": {"this_property": ["Our DFT code, r²SCAN single point with Bader charges (40 atoms, 96 k-points, spin-polarised): 79 s on 16 vCPUs (AMD EPYC)."]}}